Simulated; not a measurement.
{"material": "amorphous B₂O₃ on monolayer MoSe₂", "family": "amorphous insulators on monolayer channels", "design": {"channel": "MoSe2", "host": "B", "guest": null, "share": 0.2, "nitrogen": 0}, "what": "one periodic stack of amorphous B₂O₃ and monolayer MoSe₂, with two interfaces", "formula": "Mo12B62H8O97Se24", "method": "A stack is periodic, with one perfect trigonal prismatic sheet of 12 formula units between the two faces of a film of the insulator. The film was melted and quenched alone by the learned potential PET-MAD, with every mass set to 25 u, and four hydrogens on each face, which extra anions balance (two H₂O in an oxide). Restraints kept it within 21 Å, the anions apart, and each hydrogen on an anion near its face. That potential, with D3's dispersion, laid the sheet on the film and set the stack's height. Then r²SCAN+rVV10 relaxed its atoms for up to about eight steps at Γ, and r²SCAN at one other k-point lined up the sheet and the film's middle by the potentials at their atoms. The insulator's edges are medians over 6 cells of the glass alone, which PET-MAD quenched and r²SCAN relaxed. They are from PBE0 with 1/ε∞ of exact exchange, in one snapshot of PET-MAD's zero-point and 300 K vibrations. The sheet is cut from the 2H crystal, as r²SCAN+rVV10 relaxes that. Its edges are the free sheet's in HSE06, each moved as spin–orbit coupling moves r²SCAN's. The code is our DFT code, but for the crystal, the spin–orbit shifts and the glass's ε∞, which are VASP's.", "check_against_measurements": {"summary": "This method failed its check, against 20 barriers for holes by photoemission on MoS₂ and WS₂ of one or more layers. A change of insulator was 1.31 eV off (root mean square), where 0.5 was allowed and predicting no change gives 1.28. The values were 1.0 eV off, and the worst, one each of TiO₂ and ZnO, 2.5 eV. Three changes of channel on silica were 0.95 eV off, against 0.57. Six conduction edges by internal photoemission were from 0.4 eV too low to 1.4 eV too high. These figures are from before hydrogen was tethered to the anions in the melt. The channel's gap, which the barrier for electrons subtracts, is unchecked, as are the density, the permittivity and the bonds.", "properties": {}}, "caveats": ["The barriers rest on the dipoles of the film's faces, which the potential and the assumed amount of hydrogen set, and the standard errors leave that out. The potential feels no long-range field, and nothing keeps a film unpolarised. So a stack's barriers are for the film's middle, between faces whose own can differ by 2 eV. An insulator that is grown on a sheet may meet it quite differently, and its screening of the sheet's gap isn't included.", "A stack has a gap if r²SCAN gives it over 0.3 eV at its one k-point. The others are averaged in, and the mean is unsound if they are the majority.", "By our own rule, a cell is partly crystallised if its cations' strongest Bragg peak is over half a perfect crystal's. Glassy ones have 0.15 to 0.4 of it, and some lie between.", "The hybrid's gaps of these glasses can miss those of real films by about 2 eV either way. Silica's is 9.9 eV against a measured 8.9 (Afanas'ev and Stesmans, 2000).", "The quick quench leaves defects in some films, such as molecules of water, or silicon with under four anions."], "this_stack": {"electron_barrier_ev": 3.544, "hole_barrier_ev": 5.04, "r2scan_gap_at_one_k_point_ev": 2.007}, "mean_of_all_stacks": {"electron_barrier_ev": 3.11, "hole_barrier_ev": 5.475, "percent_with_a_gap": 100.0}, "partly_crystallised": false, "strongest_bragg_peak_of_the_cations": 0.118, "closest_pair_across_without_hydrogen": {"atoms": "Se–O", "angstrom": 3.26}, "hydrogens_on_no_anion": 0, "oxygens_with_two_or_more_hydrogens": 1, "quench_ps": 14.7, "structure_from_learned_potential": {"lattice_angstrom": [[11.46, 0.0, 0.0], [-5.73, 9.924, 0.0], [0.0, 0.0, 28.152]], "sites_fractional": [["Mo", 0.1685, 0.6759, 0.0584], ["Se", 0.8358, 0.3423, 0.0002], ["Se", 0.8364, 0.3427, 0.1171], ["Mo", 0.3354, 0.0088, 0.0581], ["Se", 0.0012, 0.6747, 0.9996], ["Se", 0.002, 0.6775, 0.1168], ["Mo", 0.1684, 0.1753, 0.0575], ["Se", 0.835, 0.8422, 0.9988], ["Se", 0.8354, 0.8424, 0.1165], ["Mo", 0.3361, 0.5095, 0.0581], ["Se", 0.0019, 0.1762, 0.9991], ["Se", 0.0025, 0.1748, 0.1167], ["Mo", 0.502, 0.842, 0.058], ["Se", 0.1682, 0.5087, 0.0], ["Se", 0.1692, 0.5094, 0.1172], ["Mo", 0.5019, 0.3424, 0.0585], ["Se", 0.1696, 0.0091, 0.9989], ["Se", 0.1682, 0.0089, 0.1165], ["Mo", 0.6688, 0.6759, 0.0579], ["Se", 0.3362, 0.3427, 0.9992], ["Se", 0.3338, 0.3416, 0.1161], ["Mo", 0.8356, 0.0089, 0.0577], ["Se", 0.5023, 0.6759, 0.999], ["Se", 0.5027, 0.676, 0.1164], ["Mo", 0.6687, 0.1756, 0.0586], ["Se", 0.335, 0.8419, 0.9993], ["Se", 0.3354, 0.8424, 0.1169], ["Mo", 0.8352, 0.5092, 0.0587], ["Se", 0.5026, 0.1763, 0.9999], ["Se", 0.5014, 0.1755, 0.1172], ["Mo", 0.0017, 0.8427, 0.0577], ["Se", 0.6684, 0.5081, 0.9998], ["Se", 0.6683, 0.5097, 0.1173], ["Mo", 0.0025, 0.3419, 0.0585], ["Se", 0.6685, 0.0095, 0.9993], ["Se", 0.6687, 0.0082, 0.1168], ["B", 0.1362, 0.5685, 0.8881], ["O", 0.4877, 0.0425, 0.8993], ["O", 0.3999, 0.7302, 0.4703], ["B", 0.6791, 0.8897, 0.5927], ["B", 0.9837, 0.6828, 0.356], ["O", 0.64, 0.8426, 0.5475], ["B", 0.9462, 0.2889, 0.6176], ["B", 0.6337, 0.8401, 0.7744], ["B", 0.6163, 0.9972, 0.4102], ["O", 0.5303, 0.6177, 0.6808], ["B", 0.9161, 0.4797, 0.7142], ["O", 0.6696, 0.142, 0.6817], ["O", 0.5474, 0.3267, 0.244], ["B", 0.5886, 0.6403, 0.3737], ["B", 0.4754, 0.5692, 0.8496], ["B", 0.1836, 0.0583, 0.3178], ["B", 0.5372, 0.4025, 0.3975], ["B", 0.0238, 0.0114, 0.7628], ["O", 0.9907, 0.7622, 0.5312], ["O", 0.4713, 0.6465, 0.3714], ["O", 0.7041, 0.6772, 0.5448], ["O", 0.3926, 0.5201, 0.8115], ["O", 0.4507, 0.7241, 0.2957], ["B", 0.9467, 0.6353, 0.5479], ["B", 0.1604, 0.0729, 0.6111], ["B", 0.3292, 0.7844, 0.489], ["B", 0.5794, 0.1756, 0.5271], ["O", 0.5794, 0.3251, 0.8859], ["O", 0.1056, 0.0972, 0.4197], ["O", 0.7381, 0.0235, 0.6006], ["O", 0.2199, 0.3491, 0.5488], ["O", 0.3941, 0.4406, 0.7342], ["B", 0.0567, 0.7349, 0.8635], ["O", 0.1817, 0.0246, 0.271], ["O", 0.2014, 0.7048, 0.5059], ["O", 0.321, 0.21, 0.2241], ["O", 0.0807, 0.3613, 0.6092], ["B", 0.4005, 0.7246, 0.2516], ["B", 0.6095, 0.3688, 0.478], ["O", 0.2633, 0.5876, 0.8876], ["B", 0.714, 0.5693, 0.5306], ["B", 0.0884, 0.655, 0.6658], ["O", 0.2591, 0.9509, 0.6685], ["O", 0.816, 0.3486, 0.7185], ["B", 0.3183, 0.6649, 0.6679], ["O", 0.5432, 0.962, 0.3687], ["B", 0.4907, 0.3685, 0.8748], ["B", 0.9569, 0.5735, 0.7964], ["O", 0.7514, 0.3327, 0.2312], ["O", 0.993, 0.5639, 0.2183], ["B", 0.0985, 0.8799, 0.5178], ["B", 0.4364, 0.3311, 0.2304], ["O", 0.6358, 0.1095, 0.549], ["O", 0.9943, 0.5233, 0.6749], ["O", 0.6718, 0.7649, 0.7894], ["O", 0.6126, 0.9011, 0.4385], ["O", 0.4981, 0.057, 0.7409], ["O", 0.5195, 0.0052, 0.8192], ["O", 0.4344, 0.9675, 0.3002], ["O", 0.0945, 0.6991, 0.3315], ["O", 0.2196, 0.6921, 0.6586], ["O", 0.2211, 0.9381, 0.5403], ["O", 0.058, 0.8463, 0.8808], ["B", 0.2903, 0.085, 0.2414], ["B", 0.5458, 0.1158, 0.6972], ["B", 0.799, 0.2374, 0.4029], ["B", 0.1739, 0.6397, 0.33], ["O", 0.8269, 0.3642, 0.4166], ["O", 0.5248, 0.1563, 0.3527], ["O", 0.1614, 0.5581, 0.2904], ["O", 0.92, 0.7503, 0.343], ["O", 0.4413, 0.121, 0.5323], ["O", 0.9686, 0.0505, 0.7952], ["O", 0.9031, 0.2547, 0.6634], ["B", 0.1669, 0.4163, 0.5718], ["B", 0.9166, 0.4116, 0.8648], ["O", 0.5389, 0.5035, 0.8684], ["O", 0.0072, 0.6943, 0.819], ["O", 0.0749, 0.9461, 0.6275], ["O", 0.9401, 0.5724, 0.7491], ["B", 0.9902, 0.3356, 0.3515], ["O", 0.0243, 0.4611, 0.3695], ["O", 0.0712, 0.9748, 0.7314], ["O", 0.2784, 0.2849, 0.7955], ["O", 0.8786, 0.2243, 0.3682], ["O", 0.0285, 0.5851, 0.5612], ["B", 0.6451, 0.7409, 0.5236], ["O", 0.3103, 0.5744, 0.702], ["B", 0.9275, 0.4745, 0.3949], ["O", 0.5957, 0.7152, 0.4785], ["B", 0.718, 0.4041, 0.8863], ["O", 0.067, 0.0323, 0.3384], ["O", 0.0478, 0.7469, 0.6605], ["O", 0.1805, 0.182, 0.495], ["O", 0.3581, 0.2737, 0.8729], ["B", 0.4707, 0.9571, 0.8634], ["B", 0.5006, 0.0303, 0.3405], ["O", 0.0794, 0.9427, 0.4794], ["O", 0.5901, 0.916, 0.7557], ["B", 0.3896, 0.9373, 0.2551], ["O", 0.6975, 0.1286, 0.4232], ["B", 0.6854, 0.4014, 0.2446], ["O", 0.9294, 0.593, 0.3936], ["O", 0.4397, 0.4514, 0.2221], ["B", 0.7423, 0.1289, 0.576], ["B", 0.1735, 0.2156, 0.541], ["B", 0.3477, 0.9929, 0.5213], ["O", 0.8119, 0.5476, 0.5492], ["O", 0.3793, 0.6218, 0.2212], ["O", 0.649, 0.2898, 0.5018], ["O", 0.4922, 0.6822, 0.8721], ["O", 0.3005, 0.1056, 0.3429], ["B", 0.4071, 0.6897, 0.3415], ["O", 0.5888, 0.5375, 0.3981], ["O", 0.856, 0.2523, 0.5805], ["B", 0.1265, 0.8825, 0.6541], ["O", 0.6627, 0.8036, 0.6296], ["O", 0.7066, 0.7407, 0.356], ["O", 0.6262, 0.4844, 0.4975], ["B", 0.5347, 0.9928, 0.7723], ["O", 0.755, 0.5311, 0.2577], ["O", 0.4351, 0.7356, 0.6423], ["B", 0.0015, 0.1023, 0.8406], ["O", 0.2476, 0.4159, 0.2642], ["O", 0.3791, 0.8244, 0.2338], ["B", 0.841, 0.7945, 0.3648], ["O", 0.2122, 0.5452, 0.5563], ["O", 0.3851, 0.922, 0.4912], ["O", 0.1291, 0.1582, 0.8586], ["O", 0.9016, 0.9045, 0.3942], ["B", 0.3561, 0.4975, 0.2361], ["B", 0.3842, 0.7013, 0.8772], ["B", 0.3385, 0.0836, 0.6568], ["O", 0.552, 0.3319, 0.434], ["O", 0.2891, 0.6847, 0.3565], ["B", 0.4313, 0.1978, 0.351], ["B", 0.3562, 0.415, 0.78], ["B", 0.0268, 0.0116, 0.385], ["B", 0.1208, 0.072, 0.4663], ["B", 0.4133, 0.5458, 0.7058], ["O", 0.4692, 0.3299, 0.3579], ["O", 0.9259, 0.4556, 0.8194], ["O", 0.289, 0.1482, 0.6292], ["O", 0.3937, 0.8225, 0.8731], ["B", 0.7964, 0.248, 0.6871], ["O", 0.0307, 0.4375, 0.8891], ["B", 0.1605, 0.4369, 0.2905], ["O", 0.8995, 0.0958, 0.8668], ["O", 0.7854, 0.5409, 0.8874], ["O", 0.1149, 0.1192, 0.5752], ["O", 0.4715, 0.1505, 0.6692], ["O", 0.7917, 0.3401, 0.8856], ["B", 0.1481, 0.6116, 0.5416], ["B", 0.5447, 0.7194, 0.6507], ["O", 0.3591, 0.0202, 0.2285], ["B", 0.5344, 0.784, 0.4617], ["B", 0.255, 0.2406, 0.8416], ["O", 0.0682, 0.3288, 0.3166], ["O", 0.1135, 0.6744, 0.8896], ["H", 0.6885, 0.2448, 0.219], ["H", 0.0618, 0.5753, 0.2408], ["H", 0.8512, 0.5713, 0.251], ["H", 0.9301, 0.4678, 0.2174], ["H", 0.7273, 0.579, 0.8833], ["H", 0.5293, 0.1365, 0.8901], ["H", 0.9285, 0.1351, 0.8979], ["H", 0.1008, 0.8736, 0.9114]]}, "structure_after_r2scan": {"lattice_angstrom": [[11.46, 0.0, 0.0], [-5.73, 9.924, 0.0], [0.0, 0.0, 28.152]], "sites_fractional": [["Mo", 0.1352, 0.7058, 0.058], ["Se", 0.8027, 0.3733, 0.9988], ["Se", 0.8025, 0.3734, 0.1169], ["Mo", 0.3023, 0.0387, 0.0574], ["Se", 0.9692, 0.7054, 0.9984], ["Se", 0.9685, 0.7065, 0.1168], ["Mo", 0.1358, 0.206, 0.0571], ["Se", 0.802, 0.8725, 0.9982], ["Se", 0.8026, 0.8725, 0.1165], ["Mo", 0.3029, 0.5396, 0.0579], ["Se", 0.9686, 0.2062, 0.9984], ["Se", 0.9694, 0.2057, 0.1165], ["Mo", 0.4689, 0.873, 0.0576], ["Se", 0.1363, 0.5394, 0.9994], ["Se", 0.1362, 0.5393, 0.117], ["Mo", 0.4687, 0.3727, 0.0576], ["Se", 0.136, 0.0389, 0.9982], ["Se", 0.1354, 0.0389, 0.1162], ["Mo", 0.6356, 0.7064, 0.0575], ["Se", 0.3027, 0.3735, 0.9983], ["Se", 0.3015, 0.3719, 0.1166], ["Mo", 0.8023, 0.0391, 0.0575], ["Se", 0.4687, 0.7063, 0.9987], ["Se", 0.4697, 0.7071, 0.1166], ["Mo", 0.6363, 0.2063, 0.0576], ["Se", 0.3017, 0.8717, 0.9985], ["Se", 0.3018, 0.8722, 0.1167], ["Mo", 0.8024, 0.5398, 0.0576], ["Se", 0.4691, 0.2059, 0.9987], ["Se", 0.4693, 0.2059, 0.1163], ["Mo", 0.9687, 0.8723, 0.0572], ["Se", 0.6351, 0.5393, 0.9987], ["Se", 0.6355, 0.5397, 0.1166], ["Mo", 0.9691, 0.3729, 0.0578], ["Se", 0.6359, 0.0394, 0.9985], ["Se", 0.6359, 0.0395, 0.1167], ["B", 0.1522, 0.6483, 0.8835], ["O", 0.4789, 0.0439, 0.8939], ["O", 0.3866, 0.7127, 0.4696], ["B", 0.7002, 0.883, 0.5979], ["B", 0.9921, 0.6232, 0.3566], ["O", 0.6579, 0.8351, 0.5529], ["B", 0.9602, 0.2953, 0.619], ["B", 0.5992, 0.8709, 0.7709], ["B", 0.6209, 0.9516, 0.4143], ["O", 0.5222, 0.6154, 0.6846], ["B", 0.9301, 0.5188, 0.7115], ["O", 0.6858, 0.1864, 0.6725], ["O", 0.5802, 0.2927, 0.2421], ["B", 0.6011, 0.6011, 0.3775], ["B", 0.4629, 0.5741, 0.8527], ["B", 0.2074, 0.0139, 0.3141], ["B", 0.5622, 0.3741, 0.4047], ["B", 0.0502, 0.0128, 0.7643], ["O", 0.9897, 0.7551, 0.5385], ["O", 0.4839, 0.6067, 0.3762], ["O", 0.6901, 0.6483, 0.5547], ["O", 0.3735, 0.5269, 0.816], ["O", 0.4662, 0.6762, 0.2987], ["B", 0.9478, 0.6278, 0.5542], ["B", 0.1582, 0.085, 0.6046], ["B", 0.3239, 0.7717, 0.4908], ["B", 0.5852, 0.1555, 0.5385], ["O", 0.5837, 0.3383, 0.884], ["O", 0.1129, 0.0487, 0.4126], ["O", 0.7672, 0.0182, 0.6055], ["O", 0.1885, 0.3338, 0.5347], ["O", 0.366, 0.4504, 0.7373], ["B", 0.0448, 0.7861, 0.856], ["O", 0.2166, 0.97, 0.2701], ["O", 0.1932, 0.697, 0.5062], ["O", 0.3499, 0.1665, 0.2268], ["O", 0.0935, 0.3579, 0.6079], ["B", 0.4203, 0.6774, 0.2539], ["B", 0.6197, 0.3448, 0.4876], ["O", 0.2751, 0.6591, 0.89], ["B", 0.7088, 0.5467, 0.5392], ["B", 0.1133, 0.6853, 0.6627], ["O", 0.2795, 0.9838, 0.6601], ["O", 0.8257, 0.3886, 0.7129], ["B", 0.3296, 0.6831, 0.661], ["O", 0.5408, 0.9147, 0.3748], ["B", 0.4891, 0.3751, 0.8743], ["B", 0.9523, 0.6175, 0.7912], ["O", 0.8058, 0.3462, 0.2475], ["O", 0.018, 0.6038, 0.2206], ["B", 0.1011, 0.8669, 0.5223], ["B", 0.4632, 0.2903, 0.2308], ["O", 0.6376, 0.0877, 0.5615], ["O", 0.0265, 0.5571, 0.6774], ["O", 0.623, 0.7827, 0.7829], ["O", 0.6151, 0.8557, 0.4439], ["O", 0.5116, 0.1205, 0.7305], ["O", 0.4926, 0.0588, 0.8101], ["O", 0.4349, 0.9142, 0.3047], ["O", 0.1013, 0.6417, 0.3311], ["O", 0.2398, 0.7198, 0.6472], ["O", 0.2231, 0.9273, 0.5453], ["O", 0.0253, 0.8811, 0.8774], ["B", 0.3269, 0.0429, 0.2415], ["B", 0.5607, 0.1636, 0.6857], ["B", 0.8177, 0.189, 0.4064], ["B", 0.1835, 0.585, 0.3298], ["O", 0.85, 0.3158, 0.4218], ["O", 0.5132, 0.102, 0.3585], ["O", 0.1718, 0.5036, 0.291], ["O", 0.9134, 0.6739, 0.3422], ["O", 0.4471, 0.1034, 0.5417], ["O", 0.9811, 0.0355, 0.7961], ["O", 0.9233, 0.2874, 0.6655], ["B", 0.1627, 0.4074, 0.5665], ["B", 0.9306, 0.4693, 0.861], ["O", 0.5304, 0.5083, 0.8674], ["O", 0.9784, 0.733, 0.8144], ["O", 0.0789, 0.9672, 0.628], ["O", 0.9394, 0.6128, 0.7435], ["B", 0.0067, 0.284, 0.3539], ["O", 0.042, 0.4098, 0.372], ["O", 0.1115, 0.9915, 0.7333], ["O", 0.2667, 0.2929, 0.7987], ["O", 0.8947, 0.1735, 0.3715], ["O", 0.0327, 0.5794, 0.5657], ["B", 0.6347, 0.7157, 0.5333], ["O", 0.3085, 0.5981, 0.6988], ["B", 0.949, 0.425, 0.3988], ["O", 0.5602, 0.6717, 0.493], ["B", 0.7217, 0.4246, 0.8843], ["O", 0.0851, 0.9529, 0.3353], ["O", 0.0701, 0.7757, 0.6606], ["O", 0.1493, 0.1596, 0.4843], ["O", 0.3576, 0.2754, 0.8733], ["B", 0.4712, 0.986, 0.8514], ["B", 0.4959, 0.9794, 0.3455], ["O", 0.0866, 0.9233, 0.4815], ["O", 0.5752, 0.9617, 0.7523], ["B", 0.4159, 0.8944, 0.257], ["O", 0.7105, 0.0822, 0.4253], ["B", 0.7141, 0.3914, 0.2443], ["O", 0.9501, 0.5435, 0.3974], ["O", 0.458, 0.4061, 0.2241], ["B", 0.756, 0.1181, 0.5829], ["B", 0.1484, 0.2007, 0.5298], ["B", 0.3515, 0.9784, 0.5283], ["O", 0.8145, 0.5361, 0.5568], ["O", 0.3945, 0.5731, 0.2243], ["O", 0.6595, 0.2697, 0.5136], ["O", 0.4869, 0.6868, 0.8761], ["O", 0.3181, 0.1147, 0.3359], ["B", 0.4184, 0.6428, 0.3439], ["O", 0.607, 0.5079, 0.4064], ["O", 0.865, 0.2455, 0.5834], ["B", 0.1427, 0.9107, 0.6521], ["O", 0.6767, 0.7969, 0.6355], ["O", 0.7146, 0.6914, 0.3542], ["O", 0.6255, 0.4576, 0.506], ["B", 0.5261, 0.0469, 0.765], ["O", 0.7549, 0.5234, 0.2438], ["O", 0.4499, 0.7393, 0.6369], ["B", 0.0004, 0.0892, 0.8414], ["O", 0.26, 0.3631, 0.2647], ["O", 0.4082, 0.783, 0.2359], ["B", 0.8475, 0.7331, 0.3626], ["O", 0.2154, 0.5407, 0.5545], ["O", 0.3893, 0.9086, 0.4977], ["O", 0.1256, 0.1605, 0.8618], ["O", 0.9163, 0.8439, 0.3915], ["B", 0.3706, 0.4475, 0.2375], ["B", 0.4016, 0.7384, 0.8721], ["B", 0.3516, 0.1141, 0.6445], ["O", 0.5724, 0.3042, 0.4425], ["O", 0.2976, 0.6337, 0.357], ["B", 0.4457, 0.1717, 0.3524], ["B", 0.3368, 0.4238, 0.7837], ["B", 0.0405, 0.9496, 0.3806], ["B", 0.1151, 0.0422, 0.4612], ["B", 0.4005, 0.5564, 0.7076], ["O", 0.5069, 0.3056, 0.3634], ["O", 0.9415, 0.5076, 0.8144], ["O", 0.2912, 0.1685, 0.617], ["O", 0.4437, 0.8558, 0.8483], ["B", 0.8122, 0.287, 0.6833], ["O", 0.0414, 0.5219, 0.8893], ["B", 0.1726, 0.3839, 0.291], ["O", 0.8889, 0.073, 0.8636], ["O", 0.782, 0.561, 0.8894], ["O", 0.1027, 0.1116, 0.5664], ["O", 0.4869, 0.1874, 0.6532], ["O", 0.8056, 0.3738, 0.8777], ["B", 0.1479, 0.6059, 0.5428], ["B", 0.5513, 0.7163, 0.6523], ["O", 0.4032, 0.9862, 0.2291], ["B", 0.5196, 0.7477, 0.4681], ["B", 0.2505, 0.2447, 0.8443], ["O", 0.0816, 0.276, 0.3181], ["O", 0.1408, 0.758, 0.8736], ["H", 0.7621, 0.2508, 0.2415], ["H", 0.0955, 0.6439, 0.2413], ["H", 0.8531, 0.5785, 0.242], ["H", 0.9826, 0.5076, 0.2241], ["H", 0.7204, 0.5954, 0.8884], ["H", 0.5077, 0.1391, 0.8913], ["H", 0.9072, 0.1154, 0.8944], ["H", 0.08, 0.9201, 0.9054]]}, "definitions": "The barrier for holes is the channel's valence edge less the insulator's, and that for electrons is the insulator's conduction edge less the channel's. By our own rule, the glass's valence edge passes over one filled level for every 20 anions, which in oxides usually puts it 0.2 to 0.7 eV under the highest, and with nitrogen can put it further. Its conduction edge passes over up to as many empty levels that are spread over fewer than ten atoms.", "run_times": ["r²SCAN and HSE06 on the channel in our DFT code, 2 runs (3 to 12 atoms): 10 to 58 s each on 16 vCPUs (AMD EPYC).", "melt, quench and vibrations of the glass with PET-MAD, 6 runs (130 atoms): 1,594 to 1,760 s each on 4 vCPUs (Intel Xeon).", "r²SCAN relaxation of the glass in our DFT code, 6 runs (130 atoms): 505 to 1,236 s each on 16 vCPUs (AMD EPYC, Intel Xeon).", "levels of the glass in our DFT code, once with HSE06 and twice with dielectric-dependent PBE0, 6 runs (130 atoms): 222 to 370 s each on 16 vCPUs (AMD EPYC, Intel Xeon).", "melt and quench of the film with PET-MAD, 16 runs (167 atoms): 1,559 to 3,298 s each on 4 vCPUs (AMD EPYC, Intel Xeon).", "relaxation of the sheet on the film with PET-MAD and D3, 16 runs (203 atoms): 794 to 1,612 s each on 4 vCPUs (AMD EPYC).", "r²SCAN+rVV10 relaxation of the stack in our DFT code, 16 runs (203 atoms): 76 to 154 s each on 16 vCPUs (AMD EPYC, Intel Xeon)."]}